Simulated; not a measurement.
{"subject": "A step of wet etching: the Si–O bond of SiF₃–OSi(OH)F₂, attacked in water by H₃PO₄, with 3 further water molecules", "context": "The cluster is a free molecule that stands for one site of SiO₂, with no lattice to hold it. The etchant is met in hot phosphoric acid. Clusters and etchants are crossed systematically, so this needn't be a workable etch, and one step's rate isn't a film's etch rate.", "cluster_smiles": "O[Si](F)(F)[O:2][Si:1](F)(F)F", "etchant_smiles": "[OH:3]P(O)(O)=O", "numbered_atoms": "1 is the centre, 2 leaves it, and 3 or an atom like it attacks. Protons on N, O, S and halogens are free to move, so the names are of the starting forms.", "total_charge": 0, "method": {"search": "A learned potential (OrbMol-v2), with a correction for the solvent that we fitted to DFT, searched at random for the complexes, intermediates and saddles, with protons passing directly or by way of the other molecules. It kept only paths on which the named etchant breaks the named bond, though a water may bind the centre too, and which leave the cluster's other bonds whole. So an attack by another of the molecules, on another bond or on a capping group may be faster. Most of that search ran on a quicker network that we taught to copy the potential, which then refined the lowest. All structures are closed shells, so no path by way of radicals, or of the solid's own electrons and holes, was searched.", "structures_and_vibrations": "B3LYP-D4 in PySCF, in a C-PCM continuum of water with SMD's radii (but at least 2 Å for metals), then converged the lowest candidates, followed each saddle downhill to both its ends by relaxations in short steps, and gave the vibrations, by differences of its forces. Its basis is def2-SVP on H to F, and def2-TZVP on heavier atoms without the main groups' f functions, with diffuse functions on N, chalcogens and halogens. Every structure, vibration and energy here is from DFT or beyond. ", "energies": "Final energies are single points by PySCF, in the def2-TZVPD basis with density fitting, in SMD's continuum of water at 25 °C, with SMD18's radii for Br and I and at least 2 Å for each metal. Elements past Kr have def2's scalar-relativistic core potentials, and there is no other relativity, no spin–orbit coupling and no counterpoise correction. The second continuum is C-PCM, with 1.2 times the van der Waals radii (1.32 Å for H, and at least 2.4 Å for metals) and no surface tensions. The values in a vacuum are on the same structures. There most ions with two or more negative charges don't bind their last electrons, which only the basis holds in. CCSD(T) is a composite estimate of its basis limit in a vacuum, with ωB97M-V's solvation energy added: Hartree–Fock in quadruple zeta, MP2's correlation extrapolated from triple and quadruple zeta (both by PySCF), and Psi4's DLPNO-CCSD(T) less its local MP2 in triple zeta, with its normal cut-offs, but for a tight one on pairs and looser ones on triples. The bases are jun-cc-pV(n+d)Z for H, B to F and Al to Cl, cc-pwCVnZ for the d block, and aug-cc-pwCVnZ less its highest diffuse shell for the heavier p block, with core potentials from Cu on. The d block's outer cores and the heavier p block's d shells are correlated, and other cores are frozen. On 14 small reactions of ours, the local approximation was 0.014 eV (0.6% of their mean size) from canonical CCSD(T) on average, and at most 0.04 eV (3%), and bound every complex a little too weakly.", "charges_and_bond_orders": "Charges, Wiberg's bond orders (both in intrinsic atomic orbitals) and frontier levels are ωB97M-V's in SMD. Atoms are numbered by their lines in that point's own structure, and angles are in degrees.", "free_energies": "A free energy adds to each method's energy the zero-point and thermal terms of a rigid rotor and harmonic oscillator, with Grimme's free-rotor entropy for soft modes, at 1 mol/L. Each state is the lowest arrangement that was found for it, with no symmetry number or entropy of conformers, so values are for one bond. Changes of conformer and of hydrogen bonds, the moves of protons away from an intermediate's centre or within the reactants' and products' complexes, and a metal's uptake of water are all taken to be fast.", "barriers_and_rates": "The barrier is the largest rise in free energy along the path, from the separate reactants, their complex, or any intermediate that is reached before that rise's top. B3LYP-D4, with estimated thermal terms, judges which minima off the path are so reached. But where such a minimum seemed deep enough to raise the barrier, and its way in lay within about 30 kJ/mol of that top, ωB97M-V at 25 °C settles it for all methods. Every method's barrier is along the path that is lowest by ωB97M-V, which needn't be its own lowest. Rates are Eyring's, with no tunnelling or recrossing. The continuum is that of pure water at 25 °C at every temperature, which is a rough stand-in for a hot or concentrated bath, and its own entropy is counted in the energy. Bringing molecules together costs a gas's entropy here, so a barrier from the separate reactants probably grows too fast with temperature, by roughly 15 kJ/mol in 100 K, and these rates give no reliable activation energy."}, "known_errors": "These calculations missed their check against measurements, in every method. On 31 measured rates of molecules in water, ωB97M-V's barriers are 13 kJ/mol (17%) off on average, which is over a hundredfold in rate. It orders 49 of 53 clearly different pairs of molecules' rates rightly, but its differences are about as far off as the measured ones are large. Against 19 etch rates of Si, Ge and their compounds, each taken as one site's barrier, it's 27 kJ/mol (30%) off, and orders only 16 of 21 clear pairs rightly, so it doesn't predict selectivities. Its 22 activation energies are 30 kJ/mol (51%) too low on average. No molecule tested an oxidation, fluoride's attack on Si, or any bond of Si or Ge but Si–O, and nothing tested HfO₂, ZrO₂, a low-k film or any III–V compound but AlN. For Si–O bonds, ωB97M-V's barriers are 13 kJ/mol (19%) too high on average for four methylsiloxanes with H₃O⁺ and OH⁻, but 30 (30%) too low against six etch rates of silica. In our own tests, three new searches in place of the one, with an earlier and less thorough way of following them up, moved 102 barriers by 4 kJ/mol (6%) on average, 13 of them by over 10, and by at most 26. Converging and vibrating the structures again in a triple-zeta basis on every atom moved 21 smaller cases' barriers by 1.2 kJ/mol (1.4%) on average, and by at most 4. The forces leave out the grid's response. Adding it, on a finer grid, moved 34 structures' free energies by 0.3 kJ/mol on average (0.4% of a typical barrier), and by at most 3.", "separate_reactants": {"about": "The zero of every level is the cluster alone at 1 mol/L, and the etchant together with its waters at 1 mol/L, each in the continuum.", "cluster": {"centre": "Si6", "centre's_charge": 2.18, "centre's_neighbours": [{"atoms": "Si6–O5", "group": "O(Si), which leaves", "length_ang": 1.583, "bond_order": 0.75, "charge": -1.03, "hydrogen_bonds_accepted": 0}, {"atoms": "Si6–F7", "group": "F", "length_ang": 1.579, "bond_order": 0.67, "charge": -0.56, "hydrogen_bonds_accepted": 0, "angle_from_the_leaving_atom": 111}, {"atoms": "Si6–F8", "group": "F", "length_ang": 1.579, "bond_order": 0.67, "charge": -0.56, "hydrogen_bonds_accepted": 0, "angle_from_the_leaving_atom": 111}, {"atoms": "Si6–F9", "group": "F", "length_ang": 1.579, "bond_order": 0.67, "charge": -0.56, "hydrogen_bonds_accepted": 0, "angle_from_the_leaving_atom": 111}], "highest_filled_eV": -12.873, "lowest_empty_eV": 0.439, "imaginary_modes_counted_as_real_per_cm": ["33i", "20i"]}, "etchant_with_its_waters": {"molecules": "H₃PO₄ + 3 H₂O", "highest_filled_eV": -11.023, "imaginary_modes_counted_as_real_per_cm": ["14i"]}}, "mechanism": "associative: the centre takes a new group, and the bond breaks afterwards", "lowest_path_found": [{"point": "the reactants' complex", "molecules": "Si₂HO₂F₅ + H₃PO₄ + 3 H₂O", "free_energy_at_25_C_kJ_per_mol": {"ωB97M-V": 2.7, "PBE0-D3(BJ)": 1.1, "r²SCAN-D4": -4.0, "LC-ωPBE-D3(BJ)": 4.3, "ωB97M-V in C-PCM": 4.5}, "energy_without_thermal_terms_by_ωB97M-V_kJ_per_mol": -57.7, "centre": "Si6", "centre's_charge": 2.15, "centre's_neighbours": [{"atoms": "Si6–O5", "group": "O(Si), which leaves", "length_ang": 1.589, "bond_order": 0.75, "charge": -1.02, "hydrogen_bonds_accepted": 0}, {"atoms": "Si6–F7", "group": "F", "length_ang": 1.58, "bond_order": 0.67, "charge": -0.56, "hydrogen_bonds_accepted": 0, "angle_from_the_leaving_atom": 114}, {"atoms": "Si6–F8", "group": "F", "length_ang": 1.586, "bond_order": 0.66, "charge": -0.57, "hydrogen_bonds_accepted": 0, "angle_from_the_leaving_atom": 108}, {"atoms": "Si6–F9", "group": "F", "length_ang": 1.58, "bond_order": 0.67, "charge": -0.56, "hydrogen_bonds_accepted": 0, "angle_from_the_leaving_atom": 113}]}, {"point": "saddle 1", "what": "Between the two ends of its descents, Si6–O12 forms and H27 moves from O17 to O16.", "unstable_mode_per_cm": "18, which isn't imaginary", "that_mode_mostly_changes": ["Si6–O12"], "free_energy_at_25_C_kJ_per_mol": {"ωB97M-V": 29.7, "PBE0-D3(BJ)": 26.5, "r²SCAN-D4": 18.2, "LC-ωPBE-D3(BJ)": 29.9, "ωB97M-V in C-PCM": 38.7}, "energy_without_thermal_terms_by_ωB97M-V_kJ_per_mol": -44.5, "centre": "Si6", "centre's_charge": 2.1, "centre's_neighbours": [{"atoms": "Si6–O5", "group": "O(Si), which leaves", "length_ang": 1.605, "bond_order": 0.73, "charge": -1.02, "hydrogen_bonds_accepted": 0}, {"atoms": "Si6–F7", "group": "F", "length_ang": 1.589, "bond_order": 0.65, "charge": -0.57, "hydrogen_bonds_accepted": 0, "angle_from_the_leaving_atom": 118}, {"atoms": "Si6–F8", "group": "F", "length_ang": 1.589, "bond_order": 0.65, "charge": -0.56, "hydrogen_bonds_accepted": 0, "angle_from_the_leaving_atom": 118}, {"atoms": "Si6–F9", "group": "F", "length_ang": 1.612, "bond_order": 0.62, "charge": -0.59, "hydrogen_bonds_accepted": 0, "angle_from_the_leaving_atom": 101}, {"atoms": "Si6–O12", "group": "O(P)", "length_ang": 2.384, "bond_order": 0.18, "charge": -0.98, "hydrogen_bonds_accepted": 1, "angle_from_the_leaving_atom": 82}], "other_changing_bonds": [{"atoms": "O16–H27", "length_ang": 1.444, "bond_order": 0.24}, {"atoms": "O17–H27", "length_ang": 1.058, "bond_order": 0.59}]}, {"point": "intermediate 1", "what": "an adduct", "molecules": "Si₂H₄PO₆F₅ + 3 H₂O", "free_energy_at_25_C_kJ_per_mol": {"ωB97M-V": -11.9, "PBE0-D3(BJ)": -14.2, "r²SCAN-D4": -18.0, "LC-ωPBE-D3(BJ)": -14.6, "ωB97M-V in C-PCM": -7.5}, "energy_without_thermal_terms_by_ωB97M-V_kJ_per_mol": -80.3, "centre": "Si6", "centre's_charge": 2.04, "centre's_neighbours": [{"atoms": "Si6–O5", "group": "O(Si), which leaves", "length_ang": 1.655, "bond_order": 0.66, "charge": -1.02, "hydrogen_bonds_accepted": 0}, {"atoms": "Si6–F7", "group": "F", "length_ang": 1.625, "bond_order": 0.61, "charge": -0.59, "hydrogen_bonds_accepted": 0, "angle_from_the_leaving_atom": 121}, {"atoms": "Si6–F8", "group": "F", "length_ang": 1.633, "bond_order": 0.59, "charge": -0.58, "hydrogen_bonds_accepted": 1, "angle_from_the_leaving_atom": 120}, {"atoms": "Si6–F9", "group": "F", "length_ang": 1.665, "bond_order": 0.56, "charge": -0.63, "hydrogen_bonds_accepted": 0, "angle_from_the_leaving_atom": 92}, {"atoms": "Si6–O14", "group": "O(P)", "length_ang": 1.809, "bond_order": 0.47, "charge": -0.97, "hydrogen_bonds_accepted": 0, "angle_from_the_leaving_atom": 89}]}, {"point": "saddle 2", "what": "Between the two ends of its descents, Si6–O16 forms.", "unstable_mode_per_cm": "44i", "that_mode_mostly_changes": ["Si6–O16"], "free_energy_at_25_C_kJ_per_mol": {"ωB97M-V": 12.2, "PBE0-D3(BJ)": 14.1, "r²SCAN-D4": 6.4, "LC-ωPBE-D3(BJ)": 11.4, "ωB97M-V in C-PCM": 11.6}, "energy_without_thermal_terms_by_ωB97M-V_kJ_per_mol": -60.8, "centre": "Si6", "centre's_charge": 2.02, "centre's_neighbours": [{"atoms": "Si6–O5", "group": "O(Si), which leaves", "length_ang": 1.678, "bond_order": 0.63, "charge": -1.02, "hydrogen_bonds_accepted": 0}, {"atoms": "Si6–F7", "group": "F", "length_ang": 1.653, "bond_order": 0.57, "charge": -0.6, "hydrogen_bonds_accepted": 0, "angle_from_the_leaving_atom": 150}, {"atoms": "Si6–F8", "group": "F", "length_ang": 1.62, "bond_order": 0.6, "charge": -0.6, "hydrogen_bonds_accepted": 0, "angle_from_the_leaving_atom": 106}, {"atoms": "Si6–F9", "group": "F", "length_ang": 1.657, "bond_order": 0.56, "charge": -0.62, "hydrogen_bonds_accepted": 0, "angle_from_the_leaving_atom": 90}, {"atoms": "Si6–O14", "group": "O(P)", "length_ang": 1.8, "bond_order": 0.48, "charge": -0.96, "hydrogen_bonds_accepted": 0, "angle_from_the_leaving_atom": 88}, {"atoms": "Si6–O16", "group": "OH₂", "length_ang": 2.862, "bond_order": 0.06, "charge": -0.7, "hydrogen_bonds_accepted": 1, "angle_from_the_leaving_atom": 79}]}, {"point": "intermediate 2", "what": "an adduct", "molecules": "Si₂H₆PO₇F₅ + 2 H₂O", "free_energy_at_25_C_kJ_per_mol": {"ωB97M-V": 3.0, "PBE0-D3(BJ)": 11.3, "r²SCAN-D4": 2.9, "LC-ωPBE-D3(BJ)": 2.0, "ωB97M-V in C-PCM": 10.3}, "energy_without_thermal_terms_by_ωB97M-V_kJ_per_mol": -77.1, "centre": "Si6", "centre's_charge": 1.96, "centre's_neighbours": [{"atoms": "Si6–O5", "group": "O(Si), which leaves", "length_ang": 1.734, "bond_order": 0.55, "charge": -1.03, "hydrogen_bonds_accepted": 0}, {"atoms": "Si6–F7", "group": "F", "length_ang": 1.681, "bond_order": 0.53, "charge": -0.63, "hydrogen_bonds_accepted": 0, "angle_from_the_leaving_atom": 173}, {"atoms": "Si6–F8", "group": "F", "length_ang": 1.663, "bond_order": 0.55, "charge": -0.63, "hydrogen_bonds_accepted": 0, "angle_from_the_leaving_atom": 94}, {"atoms": "Si6–F9", "group": "F", "length_ang": 1.67, "bond_order": 0.54, "charge": -0.63, "hydrogen_bonds_accepted": 0, "angle_from_the_leaving_atom": 91}, {"atoms": "Si6–O14", "group": "O(P)", "length_ang": 1.818, "bond_order": 0.45, "charge": -0.95, "hydrogen_bonds_accepted": 0, "angle_from_the_leaving_atom": 88}, {"atoms": "Si6–O16", "group": "OH₂", "length_ang": 1.957, "bond_order": 0.35, "charge": -0.68, "hydrogen_bonds_accepted": 1, "angle_from_the_leaving_atom": 87}]}, {"point": "saddle 3", "what": "Between the two ends of its descents, Si6–O5 breaks and H20 moves from O12 to O5.", "unstable_mode_per_cm": "46i", "that_mode_mostly_changes": ["O5–Si6"], "free_energy_at_25_C_kJ_per_mol": {"ωB97M-V": 35.7, "PBE0-D3(BJ)": 38.3, "r²SCAN-D4": 31.6, "LC-ωPBE-D3(BJ)": 35.2, "ωB97M-V in C-PCM": 44.0}, "energy_without_thermal_terms_by_ωB97M-V_kJ_per_mol": -41.2, "centre": "Si6", "centre's_charge": 2.04, "centre's_neighbours": [{"atoms": "Si6–O5", "group": "OH(Si), which leaves", "length_ang": 3.213, "bond_order": 0, "charge": -0.93, "hydrogen_bonds_accepted": 0}, {"atoms": "Si6–F7", "group": "F", "length_ang": 1.631, "bond_order": 0.61, "charge": -0.59, "hydrogen_bonds_accepted": 0, "angle_from_the_leaving_atom": 73}, {"atoms": "Si6–F8", "group": "F", "length_ang": 1.66, "bond_order": 0.56, "charge": -0.62, "hydrogen_bonds_accepted": 0, "angle_from_the_leaving_atom": 88}, {"atoms": "Si6–F9", "group": "F", "length_ang": 1.612, "bond_order": 0.61, "charge": -0.59, "hydrogen_bonds_accepted": 0, "angle_from_the_leaving_atom": 175}, {"atoms": "Si6–O14", "group": "O(P)", "length_ang": 1.732, "bond_order": 0.55, "charge": -0.98, "hydrogen_bonds_accepted": 0, "angle_from_the_leaving_atom": 81}, {"atoms": "Si6–O17", "group": "OH₂", "length_ang": 1.744, "bond_order": 0.54, "charge": -0.7, "hydrogen_bonds_accepted": 0, "angle_from_the_leaving_atom": 67}]}, {"point": "the products' complex", "molecules": "SiH₄PO₅F₃ + SiH₂O₂F₂ + 2 H₂O", "free_energy_at_25_C_kJ_per_mol": {"ωB97M-V": 16.0, "PBE0-D3(BJ)": 16.3, "r²SCAN-D4": 11.7, "LC-ωPBE-D3(BJ)": 16.1, "ωB97M-V in C-PCM": 23.3}, "energy_without_thermal_terms_by_ωB97M-V_kJ_per_mol": -58.0, "centre": "Si6", "centre's_charge": 2.03, "centre's_neighbours": [{"atoms": "Si6–O5", "group": "OH(Si), which leaves", "length_ang": 3.798, "bond_order": 0, "charge": -0.93, "hydrogen_bonds_accepted": 0}, {"atoms": "Si6–F7", "group": "F", "length_ang": 1.639, "bond_order": 0.59, "charge": -0.59, "hydrogen_bonds_accepted": 1}, {"atoms": "Si6–F8", "group": "F", "length_ang": 1.624, "bond_order": 0.61, "charge": -0.59, "hydrogen_bonds_accepted": 0}, {"atoms": "Si6–F9", "group": "F", "length_ang": 1.672, "bond_order": 0.55, "charge": -0.63, "hydrogen_bonds_accepted": 0}, {"atoms": "Si6–O14", "group": "O(P)", "length_ang": 1.8, "bond_order": 0.47, "charge": -0.96, "hydrogen_bonds_accepted": 0}, {"atoms": "Si6–O16", "group": "OH", "length_ang": 1.659, "bond_order": 0.7, "charge": -0.87, "hydrogen_bonds_accepted": 1}]}], "barrier": {"at_25_C_kJ_per_mol": {"ωB97M-V": 47.6, "PBE0-D3(BJ)": 52.5, "r²SCAN-D4": 49.6, "LC-ωPBE-D3(BJ)": 49.8, "ωB97M-V in C-PCM": 51.6}, "range_over_the_methods_kJ_per_mol": 4.9, "that_range_as_percent_of_ωB97M-V's_barrier": 10, "by_ωB97M-V_it_runs": "from intermediate 1 to saddle 3", "its_parts_by_ωB97M-V_kJ_per_mol": {"energy_in_a_vacuum": 122.6, "the_continuum": -83.5, "zero_point_energy": 4.4, "thermal_enthalpy": -3.0, "minus_T_times_entropy": 7.2}, "the_same_rise_by_the_structures'_B3LYP-D4_kJ_per_mol": 53.8}, "rates": [{"celsius": 25, "barrier_by_ωB97M-V_kJ_per_mol": 47.6, "log10_of_the_rate_per_second_with_1_mol_per_L_of_etchant": {"ωB97M-V": 4.5, "PBE0-D3(BJ)": 3.6, "r²SCAN-D4": 4.1, "LC-ωPBE-D3(BJ)": 4.1, "ωB97M-V in C-PCM": 3.8}, "log10_of_the_dilute_rate_constant_from_the_separate_reactants_by_ωB97M-V_L_per_mol_s": 6.5}, {"celsius": 80, "barrier_by_ωB97M-V_kJ_per_mol": 48.8, "log10_of_the_rate_per_second_with_1_mol_per_L_of_etchant": {"ωB97M-V": 5.6, "PBE0-D3(BJ)": 4.9, "r²SCAN-D4": 5.3, "LC-ωPBE-D3(BJ)": 5.3, "ωB97M-V in C-PCM": 4.4}}, {"celsius": 160, "barrier_by_ωB97M-V_kJ_per_mol": 67.9, "log10_of_the_rate_per_second_with_1_mol_per_L_of_etchant": {"ωB97M-V": 4.8, "PBE0-D3(BJ)": 4.5, "r²SCAN-D4": 5.3, "LC-ωPBE-D3(BJ)": 4.8, "ωB97M-V in C-PCM": 3.8}}], "another_path": {"mechanism": "associative: the centre takes a new group, and the bond breaks afterwards", "points": ["the reactants' complex", "saddle 1", "intermediate 1", {"point": "saddle 4", "what": "Between the two ends of its descents, H21 moves from O15 to O5.", "unstable_mode_per_cm": "340i", "that_mode_mostly_changes": ["O15–H21", "O5–H21"], "free_energy_at_25_C_kJ_per_mol": {"ωB97M-V": 44.1, "PBE0-D3(BJ)": 42.6, "r²SCAN-D4": 35.4, "LC-ωPBE-D3(BJ)": 42.9, "ωB97M-V in C-PCM": 57.5}, "energy_without_thermal_terms_by_ωB97M-V_kJ_per_mol": -28.8, "note": "By ωB97M-V, with the thermal terms, it lies under a neighbouring minimum, and so is no barrier from that side.", "centre": "Si6", "centre's_charge": 2.06, "centre's_neighbours": [{"atoms": "Si6–O5", "group": "OH(Si), which leaves", "length_ang": 1.898, "bond_order": 0.4, "charge": -0.9, "hydrogen_bonds_accepted": 0}, {"atoms": "Si6–F7", "group": "F", "length_ang": 1.619, "bond_order": 0.61, "charge": -0.57, "hydrogen_bonds_accepted": 0, "angle_from_the_leaving_atom": 85}, {"atoms": "Si6–F8", "group": "F", "length_ang": 1.648, "bond_order": 0.58, "charge": -0.62, "hydrogen_bonds_accepted": 0, "angle_from_the_leaving_atom": 175}, {"atoms": "Si6–F9", "group": "F", "length_ang": 1.613, "bond_order": 0.62, "charge": -0.58, "hydrogen_bonds_accepted": 0, "angle_from_the_leaving_atom": 85}, {"atoms": "Si6–O10", "group": "O(P)", "length_ang": 1.65, "bond_order": 0.66, "charge": -0.98, "hydrogen_bonds_accepted": 0, "angle_from_the_leaving_atom": 91}], "other_changing_bonds": [{"atoms": "O5–H21", "length_ang": 1.145, "bond_order": 0.47}, {"atoms": "O15–H21", "length_ang": 1.291, "bond_order": 0.34}]}, {"point": "intermediate 3", "what": "an adduct", "molecules": "Si₂H₄PO₆F₅ + 3 H₂O", "free_energy_at_25_C_kJ_per_mol": {"ωB97M-V": 44.7, "PBE0-D3(BJ)": 45.1, "r²SCAN-D4": 39.1, "LC-ωPBE-D3(BJ)": 45.9, "ωB97M-V in C-PCM": 54.4}, "energy_without_thermal_terms_by_ωB97M-V_kJ_per_mol": -32.0, "centre": "Si6", "centre's_charge": 2.07, "centre's_neighbours": [{"atoms": "Si6–O5", "group": "OH(Si), which leaves", "length_ang": 1.999, "bond_order": 0.33, "charge": -0.86, "hydrogen_bonds_accepted": 0}, {"atoms": "Si6–F7", "group": "F", "length_ang": 1.609, "bond_order": 0.62, "charge": -0.57, "hydrogen_bonds_accepted": 0, "angle_from_the_leaving_atom": 83}, {"atoms": "Si6–F8", "group": "F", "length_ang": 1.635, "bond_order": 0.59, "charge": -0.61, "hydrogen_bonds_accepted": 0, "angle_from_the_leaving_atom": 175}, {"atoms": "Si6–F9", "group": "F", "length_ang": 1.605, "bond_order": 0.63, "charge": -0.58, "hydrogen_bonds_accepted": 0, "angle_from_the_leaving_atom": 83}, {"atoms": "Si6–O10", "group": "O(P)", "length_ang": 1.635, "bond_order": 0.68, "charge": -0.98, "hydrogen_bonds_accepted": 0, "angle_from_the_leaving_atom": 89}]}, {"point": "saddle 5", "what": "Between the two ends of its descents, Si6–O5 breaks.", "unstable_mode_per_cm": "94i", "that_mode_mostly_changes": ["O5–Si6"], "free_energy_at_25_C_kJ_per_mol": {"ωB97M-V": 47.2, "PBE0-D3(BJ)": 48.5, "r²SCAN-D4": 42.8, "LC-ωPBE-D3(BJ)": 50.2, "ωB97M-V in C-PCM": 55.7}, "energy_without_thermal_terms_by_ωB97M-V_kJ_per_mol": -31.6, "centre": "Si6", "centre's_charge": 2.09, "centre's_neighbours": [{"atoms": "Si6–O5", "group": "OH(Si), which leaves", "length_ang": 2.172, "bond_order": 0.24, "charge": -0.87, "hydrogen_bonds_accepted": 0}, {"atoms": "Si6–F7", "group": "F", "length_ang": 1.597, "bond_order": 0.64, "charge": -0.56, "hydrogen_bonds_accepted": 0, "angle_from_the_leaving_atom": 80}, {"atoms": "Si6–F8", "group": "F", "length_ang": 1.62, "bond_order": 0.61, "charge": -0.6, "hydrogen_bonds_accepted": 0, "angle_from_the_leaving_atom": 175}, {"atoms": "Si6–F9", "group": "F", "length_ang": 1.595, "bond_order": 0.65, "charge": -0.57, "hydrogen_bonds_accepted": 0, "angle_from_the_leaving_atom": 81}, {"atoms": "Si6–O10", "group": "O(P)", "length_ang": 1.62, "bond_order": 0.7, "charge": -0.97, "hydrogen_bonds_accepted": 0, "angle_from_the_leaving_atom": 86}]}, "the products' complex"], "barrier_at_25_C_kJ_per_mol": {"ωB97M-V": 59.0, "PBE0-D3(BJ)": 62.7, "r²SCAN-D4": 60.7, "LC-ωPBE-D3(BJ)": 64.8, "ωB97M-V in C-PCM": 65.0}}, "net_reaction": {"about": "That bond's reaction with the neutral reagent, between separate molecules in the continuum with no explicit water, each at 1 mol/L but for water, which is pure. Against eight measured equilibria, ωB97M-V's net reactions are 28 kJ/mol (109%) too favourable for the four in which HF replaces a borate's OH, and 6 (47%) off on average for the rest.", "smiles": "O=P(O)(O)O + O[Si](F)(F)O[Si](F)(F)F >> O=P(O)(O)O[Si](F)(F)F + O[Si](O)(F)F", "free_energy_at_25_C_kJ_per_mol": {"ωB97M-V": 13.4, "PBE0-D3(BJ)": 13.6, "r²SCAN-D4": 14.2, "LC-ωPBE-D3(BJ)": 13.4, "CCSD(T)": 15.2, "ωB97M-V in C-PCM": 14.8}, "energy_without_thermal_terms_by_ωB97M-V_kJ_per_mol": 15.5}, "other_saddles_or_held_points": {"about": "These are the structures' own B3LYP-D4 energies, with no thermal terms, above the reactants' complex. None is on the paths above.", "list": [{"between": ["intermediate 2", "an adduct"], "is_a_saddle": true, "energy_kJ_per_mol": 18.9, "changing_bonds_ang": ["O–H 1.20", "O–H 1.22"]}, {"between": ["the products' complex", "an adduct"], "is_a_saddle": true, "energy_kJ_per_mol": 28.5, "changing_bonds_ang": ["O–Si 2.38", "O–H 1.10", "O–H 1.34"]}]}, "starts_in_the_search": 9390, "doubts": ["Some of these results are doubtful; see the notes after them."], "series": ["SiF₃ bound to another Si through O, in which what changes is the group that leaves", "SiF₃–OSi(OH)F₂ with each etchant"], "structures_ang": {"the separate cluster": ["O -0.432 1.867 -1.147", "Si -0.924 0.371 -0.871", "F -2.399 0.310 -0.282", "F -0.963 -0.514 -2.192", "O 0.076 -0.316 0.177", "Si 1.107 -0.892 1.232", "F 1.940 -2.084 0.618", "F 0.362 -1.435 2.514", "F 2.125 0.220 1.701", "H -0.892 2.473 -1.750"], "the reactants' complex": ["O 0.562 3.044 0.877", "Si 1.029 2.009 1.987", "F 1.533 2.836 3.249", "F -0.169 1.114 2.557", "O 2.238 1.020 1.569", "Si 2.997 0.021 0.594", "F 2.983 0.470 -0.921", "F 4.524 -0.018 1.019", "F 2.487 -1.470 0.709", "O 0.215 -0.004 -0.219", "P -0.493 0.716 -1.432", "O -0.041 2.134 -1.468", "O -2.035 0.504 -1.234", "O -0.148 -0.019 -2.762", "O -2.837 0.976 1.192", "O -0.637 -2.453 0.158", "O -0.581 -2.547 -2.635", "H 0.329 2.747 -0.062", "H -0.114 -0.934 -0.010", "H -0.343 -1.028 -2.770", "H -2.374 0.689 -0.292", "H -2.056 0.942 1.771", "H -3.435 0.293 1.534", "H -0.035 -3.034 0.652", "H -1.497 -2.531 0.602", "H -1.440 -2.810 -3.003", "H -0.665 -2.667 -1.662"], "saddle 1": ["O -0.223 2.341 -0.180", "Si 1.100 1.992 0.646", "F 1.892 3.338 0.964", "F 2.116 1.139 -0.239", "O 0.866 1.236 2.048", "Si 0.404 -0.005 2.956", "F 1.136 -1.397 2.733", "F -1.132 -0.103 3.353", "F 1.022 0.397 4.388", "O -1.948 -0.903 -1.185", "P -1.902 -0.434 0.327", "O -0.517 -0.754 0.888", "O -3.009 -1.336 1.023", "O -2.312 0.999 0.490", "O -0.485 0.821 -2.610", "O 1.454 -1.076 -2.654", "O 1.159 -2.100 -0.391", "H -1.105 1.911 0.098", "H -1.438 -0.295 -1.798", "H 0.452 -1.537 0.142", "H -2.790 -2.281 1.092", "H -0.354 1.542 -1.961", "H -0.854 1.233 -3.407", "H 0.817 -0.320 -2.713", "H 2.337 -0.690 -2.770", "H 1.999 -2.064 0.100", "H 1.315 -1.654 -1.339"], "intermediate 1": ["O 1.226 -1.642 -1.566", "Si -0.196 -1.337 -2.251", "F -1.282 -2.288 -1.569", "F -0.168 -1.819 -3.774", "O -0.676 0.191 -2.255", "Si -1.034 1.420 -1.206", "F 0.099 2.481 -0.726", "F -2.526 1.512 -0.548", "F -1.495 2.427 -2.448", "O -0.572 1.343 2.522", "P 0.100 0.365 1.537", "O 1.574 0.848 1.454", "O 0.020 -1.049 2.158", "O -0.566 0.337 0.166", "O -3.081 1.571 2.265", "O 1.162 -2.932 0.909", "O 2.813 0.333 -0.774", "H 1.852 -0.901 -1.327", "H -1.605 1.443 2.465", "H 2.085 0.646 0.602", "H 0.475 -1.835 1.647", "H -3.429 2.408 2.614", "H -3.173 1.636 1.296", "H 1.229 -2.612 -0.019", "H 0.611 -3.730 0.870", "H 3.746 0.078 -0.677", "H 2.810 1.106 -1.363"], "saddle 2": ["O 0.445 -1.668 -1.125", "Si -1.166 -1.667 -1.138", "F -1.613 -2.689 0.006", "F -1.694 -2.335 -2.494", "O -1.900 -0.256 -1.013", "Si -2.202 0.934 0.132", "F -1.744 2.329 0.891", "F -3.514 0.455 0.952", "F -2.959 1.850 -1.022", "O -0.335 1.244 3.391", "P 0.133 0.457 2.115", "O 0.784 -0.787 2.724", "O 1.163 1.299 1.326", "O -1.039 0.084 1.211", "O 1.812 -2.396 1.140", "O 0.285 1.835 -0.961", "O 1.725 0.153 -2.561", "H 0.963 -1.017 -1.680", "H -0.804 2.081 3.215", "H 1.395 -2.183 0.269", "H 0.870 1.573 0.361", "H 2.762 -2.230 1.026", "H 1.252 -1.477 2.055", "H 0.796 1.337 -1.643", "H 0.316 2.771 -1.213", "H 1.582 0.096 -3.520", "H 2.687 0.205 -2.442"], "intermediate 2": ["O 0.398 -2.079 -1.286", "Si -1.215 -1.908 -1.465", "F -1.884 -2.610 -0.192", "F -1.683 -2.846 -2.675", "O -1.717 -0.433 -1.732", "Si -1.357 1.114 -1.035", "F -0.811 2.551 -0.357", "F -2.879 1.296 -0.389", "F -1.696 1.877 -2.481", "O -1.551 1.021 2.746", "P -0.375 0.452 1.879", "O -0.086 -0.891 2.566", "O 0.803 1.452 2.035", "O -0.737 0.230 0.427", "O 1.261 -2.580 1.312", "O 0.468 0.858 -1.695", "O 2.362 1.712 -0.028", "H 0.916 -1.282 -1.506", "H -1.821 1.938 2.553", "H 0.477 -1.614 2.039", "H 1.440 1.555 1.251", "H 1.035 -3.487 1.573", "H 1.002 -2.503 0.364", "H 1.207 1.222 -1.128", "H 0.606 1.184 -2.600", "H 2.680 2.620 -0.167", "H 3.156 1.152 -0.008"], "saddle 3": ["O 2.470 -1.736 -1.769", "Si 0.948 -2.244 -1.786", "F 0.669 -2.846 -3.246", "F 0.778 -3.527 -0.840", "O -0.081 -1.087 -1.407", "Si 0.139 -0.471 1.739", "F -0.508 -1.959 1.575", "F 1.658 -1.141 1.696", "F 0.184 -0.039 3.291", "O -2.974 1.538 0.023", "P -2.655 0.088 0.545", "O -2.525 -0.943 -0.517", "O -3.892 -0.281 1.454", "O -1.405 0.254 1.443", "O -0.578 2.627 -0.472", "O 3.097 0.521 -0.386", "O 0.814 0.804 0.758", "H 2.730 -0.924 -1.265", "H -2.151 2.051 -0.222", "H -1.047 -1.154 -1.148", "H -4.088 0.345 2.174", "H -0.428 3.519 -0.114", "H -0.345 2.681 -1.415", "H 3.847 0.419 0.225", "H 3.331 1.263 -0.968", "H 0.264 1.517 0.287", "H 1.747 0.726 0.348"], "the products' complex": ["O 2.280 -1.437 -1.824", "Si 0.753 -1.256 -2.278", "F -0.252 -1.871 -1.179", "F 0.568 -2.203 -3.554", "O 0.325 0.246 -2.628", "Si -2.562 1.071 -0.302", "F -2.780 2.440 0.571", "F -2.694 -0.303 0.554", "F -4.184 1.042 -0.705", "O -0.293 2.783 1.985", "P 0.068 1.418 1.313", "O -0.096 0.328 2.402", "O 1.543 1.568 0.894", "O -0.811 1.151 0.107", "O 0.619 -2.016 1.626", "O -2.076 1.063 -1.889", "O 2.801 -0.639 0.688", "H 2.577 -1.112 -0.934", "H -1.212 3.081 1.835", "H 0.135 -0.632 2.127", "H 2.102 0.704 0.819", "H 0.159 -2.268 0.804", "H 0.507 -2.759 2.241", "H -0.582 0.586 -2.384", "H -2.787 0.994 -2.545", "H 3.680 -0.706 1.094", "H 2.210 -1.271 1.162"], "saddle 4": ["O 1.841 0.992 1.652", "Si 0.523 1.858 1.435", "F 0.889 3.385 1.703", "F -0.602 1.531 2.513", "O -0.098 1.701 -0.077", "Si -1.829 2.166 -0.701", "F -1.854 3.190 0.553", "F -3.290 2.700 -1.242", "F -1.092 2.511 -2.094", "O -2.351 0.617 -0.480", "P -2.023 -0.917 -0.394", "O -3.245 -1.731 -0.284", "O -1.230 -1.300 -1.707", "O -1.020 -0.993 0.807", "O 1.084 0.230 -1.609", "O 0.594 -3.053 0.949", "O 2.399 -1.141 0.201", "H 2.066 0.149 1.160", "H -0.360 -0.849 -1.829", "H 0.396 -3.777 0.332", "H 0.501 1.065 -0.816", "H 1.860 -1.926 0.465", "H 1.583 0.654 -2.327", "H -0.463 -1.829 0.879", "H 0.683 -3.469 1.822", "H 1.713 -0.333 -1.066", "H 3.323 -1.431 0.154"], "intermediate 3": ["O 1.861 0.974 1.635", "Si 0.551 1.848 1.439", "F 0.913 3.372 1.721", "F -0.589 1.517 2.497", "O -0.084 1.729 -0.078", "Si -1.929 2.183 -0.697", "F -1.879 3.190 0.556", "F -3.397 2.698 -1.199", "F -1.183 2.531 -2.075", "O -2.372 0.629 -0.445", "P -2.000 -0.904 -0.422", "O -3.206 -1.746 -0.356", "O -1.180 -1.202 -1.731", "O -1.018 -0.988 0.795", "O 1.111 0.163 -1.673", "O 0.583 -3.051 0.972", "O 2.430 -1.164 0.239", "H 2.083 0.125 1.141", "H -0.293 -0.747 -1.808", "H 0.389 -3.779 0.358", "H 0.462 1.169 -0.767", "H 1.875 -1.937 0.503", "H 1.583 0.500 -2.451", "H -0.462 -1.825 0.874", "H 0.647 -3.460 1.851", "H 1.750 -0.367 -1.126", "H 3.352 -1.461 0.247"], "saddle 5": ["O 1.870 0.943 1.679", "Si 0.581 1.846 1.441", "F 0.968 3.360 1.764", "F -0.591 1.536 2.475", "O -0.022 1.770 -0.077", "Si -2.052 2.197 -0.721", "F -1.928 3.218 0.501", "F -3.527 2.659 -1.207", "F -1.276 2.520 -2.076", "O -2.376 0.646 -0.383", "P -1.972 -0.885 -0.421", "O -3.165 -1.746 -0.366", "O -1.166 -1.115 -1.747", "O -0.980 -0.980 0.785", "O 1.144 0.144 -1.702", "O 0.573 -3.073 0.980", "O 2.430 -1.185 0.246", "H 2.086 0.105 1.168", "H -0.264 -0.673 -1.809", "H 0.370 -3.804 0.373", "H 0.498 1.221 -0.761", "H 1.876 -1.959 0.507", "H 1.623 0.428 -2.496", "H -0.442 -1.829 0.866", "H 0.623 -3.473 1.864", "H 1.767 -0.389 -1.141", "H 3.352 -1.484 0.259"]}, "notes_on_the_results": {"doubts": ["For saddle 1: the surface is so flat that the vibrations don't confirm it as a saddle."]}, "run_times": ["search by a learned potential (OrbMol-v2) plus a model of solvation (27 atoms): 755 s on 32 vCPUs (AMD EPYC).", "convergence of saddles, with the descents to their ends, by B3LYP-D4 in C-PCM water, in PySCF, 7 runs (27 atoms): 430 to 2,629 s each on 16 vCPUs (AMD EPYC).", "relaxation of the lowest candidates by B3LYP-D4 in C-PCM water, in PySCF, 7 runs (27 atoms): 343 to 789 s each on 16 vCPUs (AMD EPYC, Intel Xeon).", "vibrations by B3LYP-D4 in C-PCM water, in PySCF, 12 runs (27 atoms): 671 to 1,255 s each on 32 vCPUs (AMD EPYC, Intel Xeon).", "def2-TZVPD single points in PySCF, in four functionals in SMD water, and in ωB97M-V also in C-PCM and a vacuum, 15 runs (27 atoms): 744 to 1,308 s each on 8 vCPUs (AMD EPYC, Intel Xeon).", "search by a learned potential (OrbMol-v2) plus a model of solvation, 3 runs (7 to 10 atoms): 118 to 264 s each on 4 vCPUs (AMD EPYC).", "relaxation of the lowest candidates by B3LYP-D4 in C-PCM water, in PySCF, 6 runs (7 to 17 atoms): 42 to 437 s each on 4 vCPUs (AMD EPYC, Intel Xeon).", "vibrations by B3LYP-D4 in C-PCM water, in PySCF, 3 runs (7 to 10 atoms): 55 to 162 s each on 4 vCPUs (AMD EPYC).", "search by a learned potential (OrbMol-v2) plus a model of solvation, 3 runs (11 to 17 atoms): 78 to 428 s each on 16 vCPUs (AMD EPYC, Intel Xeon).", "vibrations by B3LYP-D4 in C-PCM water, in PySCF, 3 runs (11 to 17 atoms): 85 to 213 s each on 16 vCPUs (AMD EPYC).", "def2-TZVPD single points in PySCF, in four functionals in SMD water, and in ωB97M-V also in C-PCM and a vacuum, 6 runs (7 to 17 atoms): 87 to 293 s each on 4 vCPUs (AMD EPYC, Intel Xeon)."]}